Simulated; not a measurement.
{"formula": "Ca(HF2)F", "space_group": "Cmce", "property": "electric field gradients and quadrupole couplings", "method": {"name": "r²SCAN", "program": "dft", "known_error": "In our tests on 74 crystals, 83 quadrupole couplings of various elements lay typically 10% from the measured ones, and within 25% four times in five, though small ones can be far off."}, "notes": ["The gradients are for atoms at rest. Vzz is the tensor's principal value of largest size. A coupling is the size of eQVzz/h, for the isotope's tabulated quadrupole moment Q (Stone, IAEA, INDC(NDS)-0833, 2021). A site's number counts its element's sites in the structure's order.", "Our tests had no ²H.", "The remaining notes are on the crystal's structure and ground state.", "The gap of a halide in r²SCAN is typically 25 to 35% too narrow, by our tests."], "caution": "Some of these results are doubtful; see the notes after them.", "structure": {"cell": {"a": 7.407, "b": 8.372, "c": 6.835}, "sites": [["Ca", "8f", 0, 0.1808, 0.141], ["H", "8d", 0.3238, 0, 0], ["F", "8f", 0, 0.0932, 0.8276], ["F", "16g", 0.1791, 0.1238, 0.4323]], "relaxed_in": "r²SCAN", "starting_structure": "a calculated one from the Alexandria database"}, "values": {"sites": {"Ca": {"Vzz_1e21_V_per_m2": -3.01, "asymmetry": 0.86, "Vzz_axis": "at 24° to its shortest bond (to F)", "isotope": "43Ca", "quadrupole_coupling_size_MHz": 2.97, "highest_NQR_line_MHz": 0.586}, "H": {"Vzz_1e21_V_per_m2": 0.88, "asymmetry": 0.11, "isotope": "2H", "quadrupole_coupling_size_MHz": 0.061, "highest_NQR_line_MHz": 0.047}, "F1": {"Vzz_1e21_V_per_m2": 2.15, "asymmetry": 0.89}, "F2": {"Vzz_1e21_V_per_m2": 10.1, "asymmetry": 0.21}}}, "ground_state": {"method": "r²SCAN", "program": "dft", "energy_above_hull_meV_per_atom": 20, "magnetic_order": "none"}, "notes_on_the_results": {"notes": ["Where the asymmetry is near 1, Vzz's sign and axis say little.", "The remaining notes are on the crystal's structure and ground state.", "The crystal's relaxation moved far from the starting structure.", "The crystal's relaxation began in space group P2_1/c with 20 atoms in the primitive cell, and ended within 0.03 Å of the higher symmetry of space group Cmce."]}, "run_times": {"this_property": ["r²SCAN single point with electric field gradients (20 atoms, 200 k-points): 5 s on 16 vCPUs (AMD EPYC)."]}}